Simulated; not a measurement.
{"formula": "Ca3Al2O6", "space_group": "I4/mmm", "property": "point defect", "of": {"defect": "F on O's site", "site": ["O", "8g", 0, 0.5, 0.0832]}, "method": {"name": "r²SCAN supercell at one k-point, searched from several starting structures in PBEsol, corrected for its size, and set against HSE06's band edges", "program": "VASP 6.6.1, with our DFT code for the band edges and the permittivity, and pydefect 0.10.1 for the correction"}, "notes": ["Charges from +1 to −1 were calculated, in a supercell of 99 atoms whose images lie 11.0 Å apart. There, at one mean-value k-point, away from Γ, VASP relaxed eleven defect structures with PBEsol, and then, with r²SCAN, the best at each charge that the defect held. A relaxation stops, often at its first step in the second functional, once it is predicted to gain under 4 meV more in the first or 8 meV in the second, and that gain is counted. One that runs out of steps may have up to 50 meV left. The size correction (after Kumagai and Oba) uses a static permittivity of 12.1 to 17.3 by axis. Of two sites it is on the one that is lowest at a charge of +1, by 0.09 eV in PBEsol. Its other charges were started only there, and on another site its levels may differ.", "The remaining notes are on the crystal's structure and ground state.", "The gap in r²SCAN is typically 20 to 30% too narrow, by our tests."], "caution": "Some of these results are doubtful; see the notes after them.", "structure": {"cell": {"a": 3.655, "c": 18.892}, "sites": [["Ca", "2a", 0, 0, 0], ["Ca", "4e", 0, 0, 0.1829], ["Al", "4e", 0, 0, 0.3975], ["O", "4e", 0, 0, 0.3031], ["O", "8g", 0, 0.5, 0.0832]], "relaxed_in": "r²SCAN", "starting_structure": "a calculated one from the Open Quantum Materials Database"}, "values": {"host_band_gap_eV": 4.21, "stable_charges": [1, 0, -1], "transition_levels": [{"charges": "+1/0", "above_valence_band_eV": 3.6, "below_conduction_band_eV": 0.61}, {"charges": "0/-1", "above_valence_band_eV": 3.97, "below_conduction_band_eV": 0.23}], "formation_energy_with_fermi_level_at_valence_band_top_eV": {"+1": -2.28, "0": 1.31, "-1": 5.29}, "formation_energy_with_fermi_level_in_mid_gap_eV": -0.18, "growth_for_these_energies": {"favours_the_defect": "most", "chemical_potentials_from_elements_at_0_K_eV": {"F": -6.03, "O": -5.56}, "in_equilibrium_with": ["the phases into which the crystal would decompose, in its place", "solid CaO from the Materials Project", "solid Ca₂Al₂O₅ from the Materials Project", "solid CaAl₂ from the Materials Project", "solid Ca₆Al₇O₁₆F from the Materials Project"]}, "unpaired_electrons": {"+1": 0, "0": 1, "-1": 0}, "capture_of_a_carrier": {"charge_before": 0, "captures": "hole", "zero_phonon_line_eV": 3.6, "relaxation_energy_eV": 1.36, "mean_phonon_energy_meV": 72, "huang_rhys_factor": 19.0, "classical_barrier_to_nonradiative_capture_eV": 0.91, "emission_peak_if_radiative_eV": 2.23, "emission_width_at_300_K_eV": 0.78}}, "ground_state": {"method": "r²SCAN", "program": "our DFT code", "energy_above_hull_meV_per_atom": 42, "magnetic_order": "none"}, "notes_on_the_results": {"notes": ["Aligned by the mean electrostatic potential, HSE06's valence-band top lies 0.82 eV below r²SCAN's, and its conduction-band bottom 0.18 eV above r²SCAN's, whose gap is 3.21 eV with the supercell's settings. Unless it is said below, a deep level stays put while those edges move, so its depth changes by that edge's shift.", "At a charge of +1, it has 2 Al at 1.98 Å and 4 Ca at 2.48 to 2.71 Å, where O had 2 Al at 1.86 Å and 4 Ca at 2.41 to 2.62 Å. At a charge of 0, with one unpaired electron, it has 2 Al at 1.97 to 2.01 Å and 4 Ca at 2.46 to 2.72 Å, where O had 2 Al at 1.86 Å and 4 Ca at 2.41 to 2.62 Å. At a charge of −1, it has 2 Al at 1.89 to 2.02 Å and 4 Ca at 2.47 to 2.60 Å, where O had 2 Al at 1.86 Å and 4 Ca at 2.41 to 2.62 Å.", "These energies put the crystal 42 meV per atom above its competing phases of other formulas, so it is taken as level with them, which narrows the chemical potentials' range or fixes them.", "At a charge of 0 the defect can capture a hole from the valence-band top, which frees 3.60 eV. The atoms then move, by 1.8 amu^½ Å in mass-weighted distance, and give 1.36 eV to phonons, so the emission peaks at 2.23 eV. Of that relaxation, 0.32 eV is the correction for the cell's size, mostly for the ions' polarisation beyond it. The motion and its forces are only those within the cell. By the forces that set off that motion, the phonons' mean energy is 72 meV, and so the Huang–Rhys factor is 19. That makes the band 0.74 eV wide at half its height in the cold, and 0.78 eV at 300 K. The two states' parabolas cross 0.91 eV up, which is the classical barrier to capture without light. Any error in HSE06's gap passes into these energies. Stiff modes rule the phonons' mean energy, so the Huang–Rhys factor is a lower bound. In our tests in GaN, this method's emission peaks were 0.15 to 0.9 eV too low.", "F₂ and O₂ are taken as no richer than at 1000 K and 1 bar, and all else is at 0 K. With the Fermi level less than 2.28 eV above the valence-band top its energy is below zero, so it would form until it had pushed the Fermi level back.", "Only the nearest neighbours are listed, so longer bonds may be left out. HSE06 often makes so wide a gap too narrow, by a few tenths of an eV or, in the widest, by over 2 eV, so levels may lie further from one edge or both than is given, and one just inside the true gap may be missed. The edges' error also passes into the formation energies of charged states, and of those with a shallow or localised carrier."], "on_the_method": {"known_error": "Twenty donors' levels were 0.15 eV from measured ones on average, but the seven deeper than 0.1 eV were 0.4 off and the worst 1.4; formation energies were 0.5 eV off for Schottky and Frenkel pairs, nearly all in halides, and a like calculation of neutral oxygen vacancies was 0.8 eV off."}}, "run_times": {"this_property": ["Our DFT code, r²SCAN single point (11 atoms, 100 k-points): 6 s on 4 vCPUs (Intel Xeon Platinum 8488C).", "Our DFT code, HSE06 single point with band energies (11 atoms, 49 k-points, bands at 1 k-point): 10 s on 16 vCPUs (AMD EPYC).", "Our DFT code, r²SCAN single point with band energies (11 atoms, 144 k-points, bands at 4 k-points): 5 s on 4 vCPUs (Intel Xeon 6975P-C).", "Our DFT code, r²SCAN DFPT Γ-point phonons, permittivity and Born charges with their ground state (11 atoms, 100 k-points, further k-points of its own for the field's response): 15 s on 16 vCPUs (AMD EPYC).", "pydefect, finite-size charge corrections, 14 runs: 2 to 3 s each on 4 vCPUs (AMD EPYC), summing to 31 s.", "Its runs, timed or not, include those on the perfect crystal, and any on an element, but not those behind its hull of competing phases."]}}